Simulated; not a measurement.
{"series": "Capture at the levels of Zn_In–F_i in bixbyite In₂O₃", "what_changes": "the charge", "about": "These values are gathered from the members' own records, and the series may have further members that aren't given here. A pair of members is compared in the methods that have both. The methods disagree on it if two put it in opposite orders, each by more than any stated margin, and it's otherwise too close to tell if one is within that margin. Signs are counted likewise. A percentage is null where the mean size is within the margin. Agreement between methods doesn't show that they're right.", "quantities": [{"quantity": "the level above the valence band, in eV", "methods_and_checks": ["DFT, in supercells of 120 to 224 sites, with the screened hybrid HSE06, r²SCAN with 1/ε∞ of exact exchange (DD-r²SCAN), the middle-range hybrid HISS and plain r²SCAN. Each has its own band edges and its own curves, along the line between the two charges' minima. A small v is a vacancy. HSE06's levels passed their lab check, missing 55 measured ones, mostly in Si, Ge and GaN, by 0.13 eV on average (10% of the gap), while HISS's and r²SCAN's failed it. HSE06's differences within a host missed by 0.14 eV, nearly their own mean size, its only three in oxides were about 0.4 eV too shallow, and no gate oxide or silicon nitride was checked."], "members": [{"member": "(0/-1)", "note": "It lies on site 1 of In's 2 kinds (6 O at a mean 2.18 Å in the crystal). Its own record has further notes. The search for starts, in HSE06 or r²SCAN, met a state well under its own lowest Zn_In–F_i(0), at this charge or another, in which the host had rearranged further or another defect had formed. That state wasn't taken as a start.", "HSE06": 0.91, "DD-r²SCAN": 1.29, "HISS": 1.19}, {"member": "(-1/-2)", "note": "It lies on site 1 of In's 2 kinds (6 O at a mean 2.18 Å in the crystal). Its own record has further notes.", "HSE06": 1.69, "DD-r²SCAN": 2.27, "HISS": 2.25, "r²SCAN": 1.01}], "agreement": {"margin": 0.03, "all methods": {"on_each_member's_sign": {"disagree": 0}, "on_each_pair's_order": {"disagree": 0}}, "DD-r²SCAN against HSE06": {"on_each_member's_sign": {"disagree": 0}, "on_each_pair's_order": {"disagree": 0}, "mean_difference": 0.48, "mean_absolute_difference_as_percent_of_the_mean_size": 36.9, "mean_absolute_difference_in_changes_between_members_as_percent_of_their_mean_size": 25.6}, "HISS against HSE06": {"on_each_member's_sign": {"disagree": 0}, "on_each_pair's_order": {"disagree": 0}, "mean_difference": 0.42, "mean_absolute_difference_as_percent_of_the_mean_size": 32.3, "mean_absolute_difference_in_changes_between_members_as_percent_of_their_mean_size": 35.9}}}, {"quantity": "the mean of the two charges' relaxation energies, in eV", "methods_and_checks": ["DFT, in supercells of 120 to 224 sites, with the screened hybrid HSE06, r²SCAN with 1/ε∞ of exact exchange (DD-r²SCAN), the middle-range hybrid HISS and plain r²SCAN. Each has its own band edges and its own curves, along the line between the two charges' minima. A small v is a vacancy. These missed their lab check: 20 in HSE06, mostly in GaN, were too large by 0.17 eV on average (53% of their mean), as an offset and not a factor, though changes within a host were good to 28%."], "members": [{"member": "(0/-1)", "note": "It lies on site 1 of In's 2 kinds (6 O at a mean 2.18 Å in the crystal). Its own record has further notes.", "HSE06": 1.3, "DD-r²SCAN": 1.4, "HISS": 1.52}, {"member": "(-1/-2)", "note": "It lies on site 1 of In's 2 kinds (6 O at a mean 2.18 Å in the crystal). Its own record has further notes.", "HSE06": 1.38, "DD-r²SCAN": 1.52, "HISS": 1.67, "r²SCAN": 0.93}], "agreement": {"margin": 0.03, "all methods": {"on_each_member's_sign": {"disagree": 0}, "on_each_pair's_order": {"disagree": 0}}, "DD-r²SCAN against HSE06": {"on_each_member's_sign": {"disagree": 0}, "on_each_pair's_order": {"disagree": 0}, "mean_difference": 0.12, "mean_absolute_difference_as_percent_of_the_mean_size": 9.0, "mean_absolute_difference_in_changes_between_members_as_percent_of_their_mean_size": 50.0}, "HISS against HSE06": {"on_each_member's_sign": {"disagree": 0}, "on_each_pair's_order": {"disagree": 0}, "mean_difference": 0.255, "mean_absolute_difference_as_percent_of_the_mean_size": 19.0, "mean_absolute_difference_in_changes_between_members_as_percent_of_their_mean_size": 87.5}}}, {"quantity": "the classical barrier to capturing an electron, in eV, where the level is in the gap and the curves give one under 2.5", "methods_and_checks": ["DFT, in supercells of 120 to 224 sites, with the screened hybrid HSE06, r²SCAN with 1/ε∞ of exact exchange (DD-r²SCAN), the middle-range hybrid HISS and plain r²SCAN. Each has its own band edges and its own curves, along the line between the two charges' minima. A small v is a vacancy. These missed their lab check: half of 16 in HSE06 were 0.12 to 2.3 eV where the measured activation energy is under 0.09, so a high one doesn't show that the real capture is slow."], "members": [{"member": "(0/-1)", "note": "It lies on site 1 of In's 2 kinds (6 O at a mean 2.18 Å in the crystal). Its own record has further notes.", "HSE06": 0.0, "DD-r²SCAN": 0.01, "HISS": 0.01}, {"member": "(-1/-2)", "note": "It lies on site 1 of In's 2 kinds (6 O at a mean 2.18 Å in the crystal). Its own record has further notes.", "DD-r²SCAN": 0.05, "HISS": 0.05, "r²SCAN": 0.06}]}, {"quantity": "the classical barrier to capturing a hole, in eV, where the level is in the gap and the curves give one under 2.5", "methods_and_checks": ["DFT, in supercells of 120 to 224 sites, with the screened hybrid HSE06, r²SCAN with 1/ε∞ of exact exchange (DD-r²SCAN), the middle-range hybrid HISS and plain r²SCAN. Each has its own band edges and its own curves, along the line between the two charges' minima. A small v is a vacancy. These missed their lab check: half of 16 in HSE06 were 0.12 to 2.3 eV where the measured activation energy is under 0.09, so a high one doesn't show that the real capture is slow."], "members": [{"member": "(0/-1)", "note": "It lies on site 1 of In's 2 kinds (6 O at a mean 2.18 Å in the crystal). Its own record has further notes. HSE06's, DD-r²SCAN's and HISS's rest on an extended curve.", "HSE06": 0.01, "DD-r²SCAN": 0.0, "HISS": 0.01}, {"member": "(-1/-2)", "note": "It lies on site 1 of In's 2 kinds (6 O at a mean 2.18 Å in the crystal). Its own record has further notes. HSE06's and r²SCAN's rest on an extended curve."}]}]}